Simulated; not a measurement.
{"material": "amorphous In₈₈W₁₂ oxide", "family": "amorphous oxide semiconductors", "design": {"base": "In", "second": "W", "second_percent": 12, "third": null, "third_percent": 0, "fourth": null, "fourth_percent": 0}, "nominal_atomic_percent": {"In": 32.84, "O": 62.69, "W": 4.48}, "method": "One cell of this glass, which learned potentials quenched from the melt and DFT then relaxed. One cell's values scatter about the glass's. Springs kept the hot anions from pairing. So fast a quench leaves more disorder than a real glass has, and the composition may really crystallise or unmix. VASP then calculated the cells in r²SCAN+rVV10 at one k-point, without spin. A learned potential proposes how the ions follow a strain or a field, and directions in which it slides are pinned. That can leave one cell's modulus a fifth too high. The moduli are Voigt's averages, an upper bound. Neighbours are counted within 1.32 times the cation's usual distance to its three nearest anions, and their means are over the cations. The mean bond length averages each kind of bond's median. The formation energy is from the elements' crystals and molecules, with no correction. The electrons' responses are plain r²SCAN's. The spectrum is of independent electrons on a finer mesh, with the empty bands raised by HSE06's shift. Tauc's line is fitted where α is 30,000 to 200,000 per cm, and no gap is given where it ends well below the cells' lowest transitions. The index is at 633 nm, from ε∞ in a finite field, with that spectrum's dispersion.", "check_against_measurements": {"summary": "Against measurements on dense films and bulk glasses of oxides and oxynitrides, this method's mean error, and its root-mean-square error in a change, were: density 1% low and 5% (45 cases); Young's modulus 18% low and 21% (29 cases); index 1% high and 3% (34 cases); dielectric constant κ 3% low and 37% (76 cases); Tauc gap 13% low and 23% (31 cases, and 1 with no value). Over amorphous materials of all sorts, they were 1% high and 2% for 50 bond lengths, and 1% high and 13% for 53 coordination numbers. No formation energy or thermal conductivity was compared.", "properties": {"density": {"bar": "met", "least_change_taken_as_resolved": "12%"}, "Young's modulus": {"bar": "missed, with an error in a change of 21% (23% among films), against a bar of 11% and 64% for predicting no change", "least_change_taken_as_resolved": "26%"}, "refractive index": {"bar": "missed, with an error in a change of 4.1% among films, against a bar of 3.5% and 19% for predicting no change", "least_change_taken_as_resolved": "7%"}, "dielectric constant κ": {"bar": "missed, with an error in a change of 37% (45% among films), against a bar of 15% and 90% for predicting no change", "least_change_taken_as_resolved": "57%"}, "mean bond length": {"bar": "missed, with an error in a change of 2.7% among films, against a bar of 2% and 22% for predicting no change", "least_change_taken_as_resolved": "4%"}, "mean coordination number": {"bar": "missed, with an error in a change of 13% (15% among films), against a bar of 10% and 69% for predicting no change", "least_change_taken_as_resolved": "17%"}}}, "atoms_in_the_cell": {"In": 34, "O": 63, "W": 4}, "density_g_per_cm3": 6.976, "youngs_modulus_gpa": 101.913, "mean_coordination": 5.684, "mean_bond_length_angstrom": 2.129, "formation_energy_ev_per_atom": -1.853, "bulk_modulus_gpa": 109.607, "shear_modulus_gpa": 37.885, "failures": [], "structure_from_the_learned_potential": {"cubic_cell_side_angstrom": 11.056, "positions_angstrom": {"In": [[9.46, 4.929, 1.264], [0.682, 5.743, 8.019], [1.663, 3.843, 1.358], [7.931, 8.588, 5.619], [6.887, 0.801, 0.5], [3.992, 1.383, 1.598], [4.306, 9.192, 0.833], [4.271, 6.142, 10.265], [1.413, 6.929, 0.379], [0.266, 9.544, 5.881], [1.532, 1.727, 7.242], [6.011, 0.485, 5.525], [1.37, 6.285, 4.008], [9.832, 2.873, 9.711], [2.383, 8.774, 8.102], [5.791, 8.127, 8.011], [8.175, 5.643, 8.649], [8.001, 11.05, 8.566], [3.462, 5.562, 6.778], [6.649, 9.357, 2.859], [7.121, 2.681, 3.21], [6.573, 5.225, 5.84], [9.601, 0.068, 1.123], [9.656, 6.137, 5.203], [7.598, 8.256, 10.888], [6.282, 3.833, 0.012], [9.521, 7.863, 2.585], [4.161, 3.653, 4.348], [2.769, 3.383, 9.506], [5.607, 2.887, 8.003], [6.561, 6.108, 2.365], [1.33, 9.744, 2.574], [1.514, 0.436, 10.479], [4.747, 0.237, 9.164]], "O": [[8.005, 1.811, 5.42], [2.366, 5.054, 10.701], [5.761, 2.433, 1.469], [5.998, 4.711, 3.931], [4.797, 4.25, 9.415], [9.73, 9.544, 10.557], [6.319, 6.914, 9.622], [2.954, 2.89, 2.837], [6.016, 8.053, 1.328], [8.498, 6.752, 1.028], [5.437, 1.926, 4.191], [7.362, 3.991, 7.42], [3.286, 8.922, 2.665], [3.542, 10.938, 10.947], [7.231, 10.235, 4.568], [0.389, 2.755, 3.003], [3.463, 1.72, 8.35], [2.533, 2.259, 0.237], [8.792, 1.902, 8.018], [9.88, 8.462, 4.841], [0.128, 6.967, 9.785], [8.706, 4.286, 5.235], [3.128, 5.454, 4.738], [1.749, 5.772, 2.082], [0.663, 1.87, 9.201], [1.59, 8.542, 4.378], [3.206, 7.819, 10.877], [1.063, 9.566, 9.624], [1.977, 4.044, 7.682], [5.346, 6.513, 6.873], [0.292, 8.266, 1.625], [2.267, 2.204, 5.283], [0.387, 8.085, 7.511], [8.169, 1.193, 2.151], [7.693, 7.402, 3.709], [8.827, 7.627, 9.089], [2.604, 0.439, 2.869], [9.957, 4.49, 8.098], [0.451, 0.144, 4.247], [8.432, 9.471, 1.715], [2.727, 6.634, 8.406], [5.255, 5.372, 0.917], [0.501, 5.891, 5.873], [9.759, 9.941, 7.864], [3.263, 8.085, 6.18], [6.106, 0.884, 7.524], [4.155, 10.46, 5.077], [1.6, 10.649, 6.978], [7.097, 9.501, 7.263], [4.78, 3.886, 6.366], [10.294, 5.964, 3.202], [6.767, 10.152, 10.113], [8.821, 1.069, 10.468], [8.104, 6.637, 6.536], [10.699, 2.401, 6.164], [7.721, 4.255, 2.016], [8.192, 4.285, 10.292], [5.468, 10.761, 1.746], [5.974, 1.86, 9.941], [4.282, 9.396, 8.564], [0.548, 0.173, 1.26], [5.194, 8.045, 4.216], [10.836, 3.808, 0.323]], "W": [[1.475, 1.603, 3.79], [9.008, 2.878, 6.438], [10.399, 8.699, 9.123], [3.664, 8.837, 4.598]]}}, "structure_relaxed_by_dft": {"cubic_cell_side_angstrom": 11.037, "positions_angstrom": {"In": [[9.444, 4.921, 1.27], [0.685, 5.721, 8.006], [1.655, 3.845, 1.354], [7.925, 8.563, 5.625], [6.871, 0.804, 0.511], [3.975, 1.381, 1.612], [4.302, 9.178, 0.821], [4.246, 6.134, 10.23], [1.405, 6.928, 0.389], [0.249, 9.543, 5.879], [1.54, 1.725, 7.234], [6.017, 0.478, 5.522], [1.378, 6.273, 4.005], [9.807, 2.87, 9.692], [2.384, 8.766, 8.078], [5.759, 8.108, 7.982], [8.155, 5.636, 8.621], [7.997, 11.024, 8.557], [3.466, 5.552, 6.767], [6.635, 9.345, 2.859], [7.103, 2.69, 3.209], [6.581, 5.209, 5.809], [9.583, 0.077, 1.138], [9.651, 6.117, 5.194], [7.568, 8.229, 10.867], [6.268, 3.834, 0.014], [9.5, 7.847, 2.586], [4.143, 3.633, 4.344], [2.769, 3.374, 9.493], [5.602, 2.883, 7.983], [6.517, 6.102, 2.365], [1.321, 9.728, 2.581], [1.508, 0.439, 10.461], [4.749, 0.237, 9.156]], "O": [[7.996, 1.796, 5.405], [2.333, 5.055, 10.666], [5.74, 2.435, 1.475], [5.976, 4.696, 3.91], [4.787, 4.246, 9.388], [9.726, 9.566, 10.523], [6.293, 6.894, 9.598], [2.929, 2.89, 2.833], [6.001, 8.033, 1.33], [8.488, 6.744, 1.025], [5.427, 1.912, 4.187], [7.363, 3.969, 7.392], [3.278, 8.916, 2.648], [3.532, 10.923, 10.932], [7.241, 10.208, 4.569], [0.381, 2.789, 3.001], [3.459, 1.704, 8.331], [2.528, 2.257, 0.238], [8.798, 1.889, 7.994], [9.867, 8.434, 4.826], [0.128, 6.954, 9.76], [8.686, 4.276, 5.204], [3.136, 5.451, 4.725], [1.772, 5.774, 2.083], [0.652, 1.87, 9.178], [1.597, 8.527, 4.386], [3.191, 7.814, 10.859], [1.07, 9.552, 9.606], [1.981, 4.038, 7.665], [5.358, 6.489, 6.846], [0.281, 8.259, 1.624], [2.277, 2.196, 5.277], [0.379, 8.066, 7.496], [8.159, 1.202, 2.168], [7.677, 7.372, 3.718], [8.796, 7.621, 9.089], [2.584, 0.447, 2.899], [9.935, 4.475, 8.057], [0.393, 0.146, 4.24], [8.414, 9.456, 1.703], [2.748, 6.631, 8.402], [5.218, 5.37, 0.912], [0.514, 5.868, 5.866], [9.744, 9.925, 7.829], [3.281, 8.064, 6.181], [6.115, 0.878, 7.523], [4.173, 10.431, 5.062], [1.62, 10.63, 6.957], [7.079, 9.48, 7.253], [4.779, 3.871, 6.348], [10.28, 5.94, 3.187], [6.747, 10.13, 10.106], [8.803, 1.076, 10.459], [8.107, 6.621, 6.544], [10.702, 2.393, 6.127], [7.691, 4.255, 1.995], [8.177, 4.283, 10.262], [5.459, 10.747, 1.755], [5.967, 1.863, 9.929], [4.278, 9.383, 8.564], [0.55, 0.181, 1.27], [5.19, 8.001, 4.181], [10.812, 3.794, 0.321]], "W": [[1.434, 1.605, 3.802], [9.002, 2.87, 6.419], [10.384, 8.676, 9.111], [3.662, 8.809, 4.58]]}}, "run_times": ["melt and quench on the learned potential PET-MAD-S 1.6 (with VASP's single points, to correct its pressure), 4 runs (96 to 101 atoms): 2,699 to 4,287 s each on 16 vCPUs (AMD EPYC).", "r²SCAN+rVV10 relaxation in VASP, 6 runs (96 to 101 atoms): 643 to 3,855 s each on 16 vCPUs (AMD EPYC, Intel Xeon).", "r²SCAN response to a field in VASP, 4 runs (96 to 101 atoms): 1,227 to 3,182 s each on 16 vCPUs (AMD EPYC).", "r²SCAN+rVV10 force constants in VASP, 4 runs (96 to 101 atoms): 648 to 1,571 s each on 16 vCPUs (AMD EPYC).", "r²SCAN+rVV10 elastic constants in VASP, with no result: 1,294 s on 16 vCPUs (AMD EPYC).", "HSE06 levels in VASP, 4 runs (96 to 101 atoms): 227 to 560 s each on 16 vCPUs (AMD EPYC, Intel Xeon).", "r²SCAN optical spectrum in VASP, 4 runs (96 to 101 atoms): 1,118 to 2,823 s each on 16 vCPUs (AMD EPYC).", "melt and quench on the learned potential PET-MAD-S 1.6, 2 runs (100 atoms): 2,614 to 3,240 s each on 16 vCPUs (AMD EPYC, Intel Xeon).", "r²SCAN+rVV10 elastic constants in VASP, 4 runs (100 to 101 atoms): 995 to 1,845 s each on 16 vCPUs (AMD EPYC)."]}